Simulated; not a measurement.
{"formula": "MgPd15Cu4", "space_group": "P4/mmm", "property": "Bader charges", "method": {"name": "r²SCAN, with Bader's analysis of the density", "program": "our DFT code", "known_error": "In our tests on over 100 crystals, our DFT code's and VASP's mean charges of an element differed by 0.01 e in the median, and by about 0.3 e at most, in perchlorates, where our DFT code's match a calculation with all the electrons."}, "notes": ["Sites are numbered by element in the order of the structure's list, and are given only where an element's atoms differ by 0.05 e or more.", "A Bader charge is not an oxidation state: in a salt it's usually smaller, and in an alloy it also counts how the atoms share the space.", "Our own script averages the atoms' charges, and gives any maximum of the density on a bond between two like atoms of a non-metal or metalloid to those atoms.", "Electrons between the atoms, as in an electride, count as an atom's unless the density has a maximum there."], "values": {"mean_charges_e": {"Mg": 1.62, "Pd": -0.19, "Cu": 0.31}, "charges_of_unlike_sites_e": {"Pd1": -0.55, "Pd2": -0.11, "Pd3": -0.11, "Pd4": -0.1, "Pd5": -0.32, "Pd6": -0.11}, "mean_basin_volumes_Å3": {"Mg": 5.3, "Pd": 15.8, "Cu": 11.2}}, "structure": {"cell": {"a": 3.86, "c": 19.235}, "sites": [["Mg", "1a", 0, 0, 0], ["Pd", "1c", 0.5, 0.5, 0], ["Pd", "2e", 0, 0.5, 0.5], ["Pd", "2h", 0.5, 0.5, 0.2035], ["Pd", "2h", 0.5, 0.5, 0.4013], ["Pd", "4i", 0, 0.5, 0.1043], ["Pd", "4i", 0, 0.5, 0.3025], ["Cu", "2g", 0, 0, 0.2035], ["Cu", "2g", 0, 0, 0.4011]], "relaxed_in": "r²SCAN", "starting_structure": "a calculated one from the Alexandria database"}, "ground_state": {"method": "r²SCAN", "program": "our DFT code", "energy_above_hull_meV_per_atom": 12, "magnetic_order": "none"}, "run_times": {"this_property": ["Our DFT code, r²SCAN single point with Bader charges (20 atoms, 864 k-points): 66 s on 16 vCPUs (Intel Xeon)."]}}